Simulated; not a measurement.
{"formula": "Mg5Au3In", "space_group": "P6_3/mcm", "property": "plasma frequency and Fermi velocity", "method": {"name": "r²SCAN", "program": "The DFT code and BoltzTraP2 26.3.1", "known_error": "In our tests on 28 metals, its plasma frequencies missed the measured ones by 13% in the median and were mostly too high, most of all in the magnets Fe and FeSn, at 1.7 and 2.6 times the measured."}, "notes": ["BoltzTraP2 interpolated the bands from 2346 irreducible k-points. The sums over the Fermi surface are at 300 K, without spin–orbit coupling. The plasma frequency is Drude's, unscreened. All electrons are taken to have one mean free path λ, which isn't calculated. Correlations that make electrons heavier are left out."], "values": {"plasma_frequency_eV": 5.63, "rms_fermi_velocity_1e5_m_per_s": 9.3, "resistivity_times_mean_free_path_1e-16_ohm_m2": 15.5, "lowest_plasma_frequency_eV": 5.44, "highest_plasma_frequency_eV": 5.73, "resistivity_times_mean_free_path_along_best_axis_1e-16_ohm_m2": 15.2, "resistivity_times_mean_free_path_along_worst_axis_1e-16_ohm_m2": 16.4}, "structure": {"cell": {"a": 8.155, "c": 5.927}, "sites": [["Mg", "4d", "1/3", "2/3", 0], ["Mg", "6g", 0.3299, 0, 0.25], ["Au", "6g", 0.6567, 0, 0.25], ["In", "2b", 0, 0, 0]], "relaxed_in": "r²SCAN", "starting_structure": "a calculated one from the Alexandria database"}, "ground_state": {"method": "r²SCAN", "program": "dft", "energy_above_hull_meV_per_atom": 45, "magnetic_order": "none"}, "notes_on_the_results": {"notes": ["The plasma frequency is 5.73 eV in the ab plane and 5.44 along c, with a root mean square of 5.63. On their own k-mesh, these sums have 0.27 states per eV and atom at the Fermi level.", "The resistivity times λ is 15.2 × 10⁻¹⁶ Ω m² in the ab plane and 16.4 along c, with a harmonic mean of 15.5."]}, "run_times": {"this_property": ["r²SCAN single point with band energies, 14 runs (18 atoms, 175 k-points): from 10 s (bands at 60 k-points) to 59 s (bands at 320 k-points) on 16 vCPUs (Intel Xeon), summing to 9.0 min.", "BoltzTraP2, band interpolation and Boltzmann transport, 6 runs (18 atoms, 9 bands): from 8 s (60 irreducible k-points) to 49 s (2,346 irreducible k-points) on 4 vCPUs (AMD EPYC), summing to 1.8 min.", "Together these used 2.5 vCPU-hours."]}}